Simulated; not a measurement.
{"material": "amorphous SiO₂/largely crystalline HfO₂ with an oxide layer of 50% La and 50% Nb", "family": "dipole layers between amorphous silica and largely crystalline hafnia", "design": {"dopant": "La", "codopant": "Nb", "share": 50}, "added_cations_1e14_per_cm2": {"La": 3.63, "Nb": 3.63}, "method": "Learned potentials made this structure. NEP89 quenched the two films, and PET-MAD relaxed them, and then, with every mass set to 25 u, melted the middle of the stack at 5000 K, held it at 3200 K for 4.5 ps, cooled it to 1400 K in 9 ps and then to 100 K, and relaxed it. r²SCAN at 500 eV (PAW, Γ point, dipole correction) then relaxed it for up to 12 steps, towards 0.12 eV/Å. Atoms tagged 0 stayed where the potentials put them, and those tagged 2 moved as one body. The undoped stacks' and crystalline oxides' values were calculated beforehand in the DFT code, with the same PAW files. A threshold shift is the vacuum step of a blank, which is the same stack with a layer of HfO₂, less this stack's.", "check_against_measurements": "This method missed its check: for six elements, differences between mean shifts were 0.32 V off, where 0.25 was allowed and predicting no change gives 0.44. That supports a large change's direction, and not its size. The other quantities are unchecked. No measured shift was compared for Nb.", "limits": "There is no silicon channel, gate metal or fixed charge, and the layer was put at the interface by hand. The potentials have no explicit long-range electrostatics. PET-MAD's energies favour large dipoles more than r²SCAN's do, so it probably exaggerates differences between layers. The slab's free faces can set its gap. The melt's height is fixed by an assumed volume for each oxide, which the added thickness mostly repeats.", "note": "This is one small glass. Its step scatters from glass to glass by 0.6 to 1.2 V, depending on the layer, so only the mean of many is a prediction. A state's shares are as the DFT code divides it among the atoms, and another division would give other shares.", "zero_of_the_shifts": "The blank only adds HfO₂ to HfO₂, which should shift nothing, yet its vacuum step lies 0.26 ± 0.05 V from that of the stack with no layer, for an unknown cause. So the zero of these shifts is unsure by about that much, and those from the blank were mostly more negative than the measured ones.", "threshold_shift_of_all_cells_V": {"mean": -0.347, "standard_error": 0.067, "cells": 127, "mean_from_the_stack_with_no_layer": -0.077}, "r2SCAN": {"vacuum_step_hafnia_less_silica_eV": -1.598, "slab_gap_eV": 3.671, "highest_filled_state_shares": {"Si": 0.03, "O": 0.94, "Hf": 0.01, "La": 0.02, "Nb": 0.01}, "lowest_empty_state_shares": {"Si": 0.0, "O": 0.33, "Hf": 0.07, "La": 0.01, "Nb": 0.59}, "threshold_shift_V": 0.194, "largest_force_left_eV_per_angstrom": 0.078, "dopants": {"La": {"effective_coordination_number": 5.17, "oxygen_bond_angstrom": 2.421, "share_of_its_oxygens_on_Si": 0.42, "share_of_its_oxygens_on_Hf": 0.53}, "Nb": {"effective_coordination_number": 4.69, "oxygen_bond_angstrom": 1.916, "share_of_its_oxygens_on_Si": 0.11, "share_of_its_oxygens_on_Hf": 0.63}}, "Si_O_Si_bridges": 42, "oxygens_on_one_Si": 12, "O_O_bonds": 0}, "structure_from_the_learned_potentials": {"cell_angstrom": [10.5, 10.5, 30.0], "elements": "Si O Si O O Si Si O Si O O O O Si O Si O O O O Si O Si O O Si Si Si O O O O Si O O Si O O O Si O O O Si O Si O O O O O O O Si Si O O O O O O O Si Si Si O Si O O Si O O O Hf O O O Hf Hf O Hf O O O O O O O O O O Hf O O O Hf O O O Hf O O O O O Hf O O O Hf O Hf O Hf Hf O Hf O O O O O Hf Hf O Hf Hf O O O Hf O Hf Hf O O Hf O O O Hf O Hf Hf La La O O O O O O Nb O Nb O O Nb O La La O O O O O O Nb", "tags": "000011000110111111111010000111101010110101001101010011001110000000001100122111212212122122211111112122112221221221221211122211112212211221222111111111111111111111111111", "positions_angstrom": [[4.75, 7.036, 8.825], [2.42, 5.132, 6.079], [0.911, 1.338, 6.344], [9.968, 1.146, 5.575], [8.071, 1.023, 12.216], [7.373, 5.694, 9.491], [4.015, 5.354, 6.457], [6.361, 6.863, 9.035], [9.177, 10.267, 6.008], [10.304, 7.984, 10.108], [5.652, 0.022, 12.351], [8.077, 5.046, 8.178], [3.644, 10.311, 14.125], [4.356, 9.631, 12.825], [6.64, 4.463, 10.225], [10.006, 9.102, 13.527], [2.816, 4.627, 10.787], [8.28, 9.24, 10.946], [4.455, 0.213, 9.411], [2.102, 8.988, 9.386], [1.714, 4.73, 9.634], [4.184, 5.686, 8.066], [3.574, 9.401, 9.998], [8.884, 2.545, 8.29], [4.571, 6.675, 5.669], [6.017, 2.934, 6.432], [1.333, 4.062, 6.673], [6.526, 1.196, 11.736], [0.893, 8.926, 14.322], [5.777, 5.185, 12.579], [4.768, 8.143, 13.273], [9.097, 10.41, 7.648], [0.094, 2.047, 17.355], [2.568, 8.235, 5.688], [3.308, 9.757, 11.576], [8.727, 3.839, 7.317], [9.361, 2.237, 18.406], [6.77, 1.226, 10.108], [7.56, 3.459, 6.227], [9.048, 7.808, 11.093], [10.188, 4.301, 6.679], [5.934, 2.646, 12.116], [1.618, 2.688, 5.838], [0.97, 7.788, 9.041], [1.514, 6.286, 9.157], [9.085, 0.107, 11.361], [4.386, 8.223, 7.765], [0.408, 2.321, 12.736], [6.209, 0.022, 7.684], [9.733, 0.849, 10.098], [0.701, 8.116, 7.506], [10.209, 9.089, 5.488], [9.458, 7.781, 12.706], [9.453, 10.006, 16.241], [6.171, 10.5, 6.054], [0.667, 1.459, 7.944], [8.32, 6.45, 10.615], [0.18, 3.102, 16.153], [4.253, 7.848, 10.146], [5.818, 1.536, 5.592], [7.659, 10.104, 5.478], [1.819, 3.884, 8.194], [4.148, 8.184, 6.142], [5.887, 1.155, 8.794], [1.2, 8.951, 6.202], [4.926, 4.071, 6.039], [9.696, 1.158, 8.534], [5.078, 9.391, 5.553], [7.676, 4.667, 14.606], [6.637, 4.103, 11.818], [1.77, 10.483, 6.214], [5.759, 2.565, 8.003], [1.185, 7.783, 20.772], [4.324, 2.507, 24.098], [0.324, 9.511, 22.509], [1.551, 4.167, 20.728], [3.894, 2.663, 18.905], [2.68, 7.868, 19.065], [6.99, 7.757, 22.995], [9.522, 4.052, 20.46], [4.327, 6.006, 24.097], [3.181, 0.758, 24.52], [2.772, 4.304, 17.092], [5.623, 7.755, 24.467], [1.49, 6.043, 18.913], [0.326, 6.009, 22.509], [5.575, 9.51, 22.511], [4.334, 4.45, 20.626], [0.372, 4.257, 24.464], [8.1, 2.507, 22.706], [8.103, 6.007, 22.704], [2.925, 4.519, 19.115], [10.313, 6.109, 16.206], [9.466, 0.895, 20.61], [6.517, 5.772, 18.866], [5.384, 2.548, 20.396], [4.251, 0.784, 20.481], [6.727, 0.698, 20.882], [8.431, 4.257, 24.517], [0.183, 5.856, 20.387], [5.572, 2.508, 22.511], [3.183, 7.758, 24.519], [3.173, 3.01, 14.47], [1.494, 9.655, 18.9], [0.321, 2.506, 22.506], [9.576, 2.506, 24.094], [3.18, 4.258, 24.522], [8.232, 10.493, 17.137], [5.622, 4.256, 24.467], [9.579, 9.506, 24.098], [4.118, 7.764, 20.628], [9.576, 6.006, 24.094], [0.374, 0.758, 24.466], [2.924, 0.738, 18.918], [1.739, 4.257, 22.993], [2.853, 9.508, 22.707], [7.961, 0.587, 19.159], [5.575, 6.007, 22.51], [3.974, 9.491, 18.732], [6.62, 7.651, 20.841], [6.893, 2.474, 19.054], [8.433, 0.759, 24.522], [4.326, 9.507, 24.096], [6.989, 0.757, 22.996], [9.098, 6.187, 19.314], [0.222, 9.677, 20.431], [9.53, 4.574, 15.475], [1.578, 0.861, 20.804], [2.85, 2.508, 22.708], [2.854, 6.006, 22.707], [0.189, 2.426, 20.366], [5.623, 0.759, 24.468], [1.739, 0.756, 22.992], [1.143, 7.461, 15.746], [0.289, 4.302, 10.41], [8.101, 9.508, 22.713], [1.741, 7.757, 22.993], [9.107, 9.247, 19.474], [8.432, 7.754, 24.521], [0.374, 7.758, 24.465], [6.989, 4.257, 22.993], [6.774, 4.324, 20.889], [5.34, 9.498, 20.369], [7.963, 4.293, 19.156], [4.455, 7.721, 15.465], [1.814, 1.028, 14.326], [2.501, 6.676, 14.535], [5.623, 3.29, 16.565], [10.431, 4.878, 13.603], [1.268, 2.165, 18.517], [9.041, 9.823, 14.645], [8.247, 3.823, 12.093], [5.403, 6.144, 20.362], [8.152, 4.529, 17.104], [3.779, 3.037, 16.249], [4.037, 6.188, 18.819], [2.574, 7.898, 17.006], [10.117, 3.814, 12.126], [10.02, 8.586, 16.72], [7.987, 7.775, 18.063], [3.585, 5.199, 12.967], [6.588, 9.596, 18.853], [0.163, 0.653, 16.452], [6.571, 6.854, 16.291], [10.307, 10.201, 12.362], [4.757, 5.317, 15.191], [3.098, 1.333, 16.734], [6.457, 4.996, 15.936]]}, "structure_after_r2SCAN": {"cell_angstrom": [10.5, 10.5, 30.0], "elements": "Si O Si O O Si Si O Si O O O O Si O Si O O O O Si O Si O O Si Si Si O O O O Si O O Si O O O Si O O O Si O Si O O O O O O O Si Si O O O O O O O Si Si Si O Si O O Si O O O Hf O O O Hf Hf O Hf O O O O O O O O O O Hf O O O Hf O O O Hf O O O O O Hf O O O Hf O Hf O Hf Hf O Hf O O O O O Hf Hf O Hf Hf O O O Hf O Hf Hf O O Hf O O O Hf O Hf Hf La La O O O O O O Nb O Nb O O Nb O La La O O O O O O Nb", "tags": "000011000110111111111010000111101010110101001101010011001110000000001100122111212212122122211111112122112221221221221211122211112212211221222111111111111111111111111111", "positions_angstrom": [[4.75, 7.036, 8.825], [2.42, 5.132, 6.079], [0.911, 1.338, 6.344], [9.968, 1.146, 5.575], [8.107, 0.955, 12.214], [7.348, 5.665, 9.481], [4.015, 5.354, 6.457], [6.361, 6.863, 9.035], [9.177, 10.267, 6.008], [10.277, 7.934, 10.07], [5.706, -0.055, 12.294], [8.077, 5.046, 8.178], [3.788, 10.118, 14.129], [4.437, 9.522, 12.758], [6.615, 4.417, 10.185], [10.077, 9.019, 13.43], [2.85, 4.613, 10.743], [8.276, 9.19, 10.918], [4.443, 0.23, 9.407], [2.079, 9.005, 9.402], [1.743, 4.746, 9.606], [4.184, 5.686, 8.066], [3.563, 9.415, 9.986], [8.884, 2.545, 8.29], [4.571, 6.675, 5.669], [6.017, 2.934, 6.432], [1.333, 4.062, 6.673], [6.571, 1.143, 11.716], [0.982, 8.864, 14.193], [5.877, 5.129, 12.556], [4.855, 8.017, 13.108], [9.097, 10.41, 7.648], [0.226, 1.951, 17.161], [2.568, 8.235, 5.688], [3.322, 9.758, 11.582], [8.727, 3.839, 7.317], [9.497, 2.154, 18.211], [6.8, 1.191, 10.088], [7.56, 3.459, 6.227], [9.032, 7.75, 11.062], [10.188, 4.301, 6.679], [5.974, 2.587, 12.101], [1.618, 2.688, 5.838], [0.97, 7.788, 9.041], [1.565, 6.306, 9.145], [9.098, 0.047, 11.329], [4.386, 8.223, 7.765], [0.531, 2.22, 12.576], [6.209, 0.022, 7.684], [9.729, 0.842, 10.092], [0.701, 8.116, 7.506], [10.209, 9.089, 5.488], [9.494, 7.7, 12.652], [9.571, 9.919, 16.104], [6.171, 10.5, 6.054], [0.667, 1.459, 7.944], [8.298, 6.396, 10.607], [0.283, 2.991, 15.948], [4.243, 7.864, 10.131], [5.818, 1.536, 5.592], [7.659, 10.104, 5.478], [1.819, 3.884, 8.194], [4.148, 8.184, 6.142], [5.887, 1.155, 8.794], [1.2, 8.951, 6.202], [4.926, 4.071, 6.039], [9.696, 1.158, 8.534], [5.078, 9.391, 5.553], [7.795, 4.676, 14.452], [6.693, 4.034, 11.772], [1.77, 10.483, 6.214], [5.759, 2.565, 8.003], [1.332, 7.722, 20.583], [4.471, 2.447, 23.901], [0.471, 9.451, 22.312], [1.696, 4.098, 20.54], [4.054, 2.605, 18.704], [2.811, 7.8, 18.906], [7.137, 7.697, 22.798], [9.674, 3.977, 20.246], [4.474, 5.946, 23.9], [3.328, 0.698, 24.322], [2.882, 4.189, 16.92], [5.77, 7.696, 24.27], [1.622, 5.973, 18.728], [0.473, 5.949, 22.312], [5.721, 9.45, 22.314], [4.468, 4.385, 20.447], [0.518, 4.197, 24.267], [8.247, 2.447, 22.509], [8.249, 5.948, 22.507], [3.062, 4.454, 18.923], [10.503, 5.983, 16.065], [9.614, 0.842, 20.435], [6.632, 5.689, 18.653], [5.521, 2.483, 20.199], [4.394, 0.722, 20.28], [6.866, 0.636, 20.696], [8.577, 4.198, 24.32], [0.321, 5.783, 20.198], [5.718, 2.448, 22.314], [3.329, 7.698, 24.322], [3.328, 2.88, 14.344], [1.632, 9.597, 18.71], [0.468, 2.446, 22.31], [9.723, 2.446, 23.897], [3.327, 4.198, 24.325], [8.358, 10.434, 16.986], [5.769, 4.196, 24.27], [9.725, 9.446, 23.9], [4.262, 7.687, 20.462], [9.722, 5.946, 23.897], [0.521, 0.698, 24.269], [3.073, 0.663, 18.708], [1.886, 4.198, 22.796], [2.999, 9.448, 22.51], [8.106, 0.53, 18.987], [5.721, 5.947, 22.313], [4.113, 9.404, 18.559], [6.772, 7.575, 20.632], [7.031, 2.42, 18.878], [8.579, 0.699, 24.325], [4.473, 9.448, 23.899], [7.136, 0.698, 22.799], [9.215, 6.128, 19.175], [0.368, 9.623, 20.238], [9.649, 4.499, 15.322], [1.727, 0.802, 20.617], [2.996, 2.448, 22.512], [3.0, 5.946, 22.51], [0.343, 2.358, 20.169], [5.769, 0.699, 24.272], [1.886, 0.697, 22.795], [1.263, 7.397, 15.618], [0.307, 4.315, 10.336], [8.248, 9.448, 22.516], [1.888, 7.697, 22.796], [9.243, 9.206, 19.305], [8.579, 7.695, 24.324], [0.52, 7.699, 24.268], [7.135, 4.197, 22.796], [6.914, 4.281, 20.695], [5.474, 9.436, 20.181], [8.103, 4.233, 18.97], [4.59, 7.73, 15.349], [1.951, 0.912, 14.136], [2.612, 6.65, 14.407], [5.782, 3.246, 16.388], [10.533, 4.775, 13.451], [1.404, 2.078, 18.317], [9.108, 9.736, 14.534], [8.301, 3.72, 11.984], [5.536, 6.072, 20.168], [8.29, 4.484, 16.936], [3.94, 2.932, 16.113], [4.17, 6.124, 18.635], [2.698, 7.832, 16.864], [10.179, 3.698, 12.006], [10.119, 8.488, 16.578], [8.106, 7.713, 17.92], [3.666, 5.185, 12.886], [6.717, 9.54, 18.673], [0.304, 0.54, 16.288], [6.707, 6.852, 16.135], [10.354, 10.116, 12.266], [4.857, 5.29, 15.112], [3.261, 1.218, 16.588], [6.579, 4.984, 15.782]]}, "run_times": ["melt and quench of 2 cells with the learned potential PET-MAD, 64 runs (168 atoms): 2,417 to 5,120 s each on 4 vCPUs (AMD EPYC, Intel Xeon).", "r²SCAN relaxation, 127 runs (168 atoms): 125 to 1,059 s each on 16 vCPUs (AMD EPYC, Intel Xeon).", "HSE06 single point, 4 runs (168 atoms): 414 to 1,059 s each on 16 vCPUs (AMD EPYC, Intel Xeon)."]}